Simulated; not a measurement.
{"formula": "MgZnSe2", "space_group": "R3m", "property": "vacancy", "of": {"defect": "Mg vacancy", "charge": 0}, "method": {"name": "r²SCAN+rVV10 supercell, relaxed in a fixed cell", "program": "dft", "known_error": "In 25 pure metals the vacancy's energy was 0.3 eV from the measured one on average and up to 1.1 eV off, and five vacancies other than O's in compounds with a gap were 0.2 to 1.1 eV too low; no alloy or metallic compound was checked, and of magnetic compounds only two oxides, whose O vacancies were 0.3 and 0.9 eV too high."}, "notes": ["It is in a supercell of 64 atoms that repeats every 11.6 Å.", "In the compound the chemical potential of Mg is at most its element's, and wherever it is lower, the vacancy costs less by as much.", "Only the neutral defect was calculated, though in a crystal with a gap a charged one may cost less.", "The remaining notes are on the crystal's structure and ground state.", "The gap in r²SCAN+rVV10 is typically 20 to 30% too narrow, by our tests."], "caution": "Some of these results are doubtful; see the notes after them.", "values": {"formation_energy_with_its_atom_put_in_its_element_eV": 5.35, "element_as": "hcp Mg (space group P6_3/mmc)", "change_of_net_moment_muB": 0.0}, "structure": {"cell": {"a": 4.084, "c": 20.106}, "sites": [["Mg", "3a", 0, 0, 0], ["Zn", "3a", 0, 0, 0.5001], ["Se", "3a", 0, 0, 0.1279], ["Se", "3a", 0, 0, 0.6216]], "relaxed_in": "r²SCAN+rVV10", "starting_structure": "a calculated one from the Alexandria database"}, "ground_state": {"method": "r²SCAN+rVV10", "program": "dft", "energy_above_hull_meV_per_atom": 32, "magnetic_order": "none"}, "notes_on_the_results": {"notes": ["With no atom moved, it would take 5.72 eV in a run without spin, and perhaps far less with spin.", "Relaxing moves the nearest atoms: 4 Se by 0.18 to 0.70 Å inwards. The distances that shorten by 0.4 Å or more, to under 3.6 Å, are 1 Se–Se from 4.20 to 2.42 Å and 2 Se–Se from 4.08 to 3.58 Å.", "The crystal's gap in r²SCAN+rVV10 is 2.23 eV, and the vacancy leaves 2.0 electrons in it, about 0.4 eV above the valence band. Its empty levels lie down to about 0.2 eV under the conduction band, and further filled levels lie up to about 0.2 eV above the valence band.", "A learned potential (PET-OMat) gave DFT its first guess, and found no other low minimum by pushing the atoms around this vacancy. Two further starting structures for DFT had a new bond between two of the vacancy's anions. One of those gave the lowest form. Also relaxed: the same site from its first guess, 0.04 eV higher (its largest move is Se's 0.23 Å); the same site from a starting structure with bonded anions, 0.25 eV higher (its largest move is Se's 0.81 Å and its shortest new contact is Se–Se at 2.47 Å).", "The remaining notes are on the crystal's structure and ground state.", "Another structure of this formula, one from Alexandria in space group Pna2_1, lies 8 meV per atom below the crystal."]}, "run_times": {"this_property": ["The learned potential PET-OMat, relaxations of a supercell with a vacancy (63 atoms, 1 defect position): 41 s on 16 vCPUs (AMD EPYC).", "r²SCAN+rVV10 relaxation in a fixed cell, 5 runs (4 k-points): from 24 s (63 atoms, 4 steps) to 38 s (63 atoms, 7 steps) on 16 vCPUs (AMD EPYC), summing to 2.5 min.", "r²SCAN+rVV10 single point, 11 runs (63 atoms): from 20 s (4 k-points, spin-polarised) to 76 s (3×3×3 k-mesh, spin-polarised) on 16 vCPUs, summing to 6.8 min.", "r²SCAN+rVV10 single point, 3 runs: from 5 s (4 atoms, 64 k-points) to 28 s (63 atoms, 4 k-points) on 4 vCPUs (AMD EPYC), summing to 41 s.", "Together these used 2.7 vCPU-hours.", "Its runs, timed or not, include those on the perfect crystal, but not any shared ones behind its element's energy."]}}